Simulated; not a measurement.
{"formula": "TaRhPt4", "space_group": "C2/m", "property": "optical response and colour of a metal", "method": {"name": "r²SCAN", "program": "dft", "known_error": "In our tests on 21 metals, its reflectance near 633 nm missed the measured one by 4 percentage points in the median, but by 19 to 28 in copper, TiN and AuAl₂, and in an earlier test by 38 in VN."}, "notes": ["The spectrum is that of independent particles, without local fields or spin–orbit coupling. The free electrons' damping isn't calculated, but taken as 0.1 eV. The transitions between bands are smeared by 0.1 eV, and their lifetimes, which would smooth peaks and dips, are left out.", "A reflectance is a flat surface's at normal incidence, and the colour is that of its mirror reflection in daylight. They and ε are means over polarisations. The film is free-standing and has that mean ε, and the sunlight is AM1.5G. The sphere is far smaller than the wavelength, and a value for a range is a mean over photon energy. The dip is the lowest clear local minimum from 390 to 750 nm, and its place is only rough.", "The lowest plasmon is taken as the first energy at which ε₁ rises through zero with an ε₂ under 2, or under 5 if that zero is sharp."], "structure": {"cell": {"a": 4.832, "b": 8.393, "c": 4.795, "beta": 109.83}, "sites": [["Ta", "2a", 0, 0, 0], ["Rh", "2d", 0, 0.5, 0.5], ["Pt", "4g", 0, 0.3359, 0], ["Pt", "4h", 0, 0.1644, 0.5]], "relaxed_in": "r²SCAN", "starting_structure": "a calculated one from the Alexandria database"}, "values": {"unscreened_plasma_energy_of_free_electrons_eV": 4.61, "least_unscreened_plasma_energy_over_polarisations_eV": 4.44, "polarisation_of_plasmon_and_onset": "none, as they are those of the mean ε", "lowest_plasmon_eV": null, "interband_onset_eV": null, "reflectance_percent": {"450 nm": 60, "550 nm": 58, "633 nm": 61, "650 nm": 62}, "permittivity_at_633_nm": {"ε1": -3.5, "ε2": 28}, "dip_in_reflectance": {"wavelength_nm": 400, "reflectance_percent": 56}, "interband_ε2": {"0.5 eV": 124, "0.75 eV": 86, "1 eV": 54, "1.25 eV": 39, "1.5 eV": 33, "2 eV": 27, "3 eV": 19, "5 eV": 8.8}, "plasmonic_quality_−ε1/ε2_at_633_nm": 0.12, "colour_CIELAB": {"L*": 81, "a*": 1, "b*": 0, "C*": 1}, "sunlight_absorbed_by_an_opaque_piece_percent": 34, "daylight_through_a_10_nm_film_percent": 16, "width_of_hyperbolic_range_eV": 0.0, "absorption_of_a_small_sphere_in_water_um2_per_um3": {"400 to 700 nm": 11, "700 to 1350 nm": 3.7}, "mean_interband_ε2_from_800_to_2500_nm": 62}, "ground_state": {"method": "r²SCAN", "program": "dft", "energy_above_hull_meV_per_atom": 43, "magnetic_order": "none"}, "notes_on_the_results": {"notes": ["The free electrons' plasma energy is 4.61 eV (4.9 along a, 4.5 along b and 4.4 perpendicular to the ab plane). The mean ε₁ first rises through zero at 8.56 eV, but with an ε₂ of 3.5 that is too damped to count as a plasmon. With such a loss a zero counts only if its width is under a fifth of its energy, and this one's width is 4.51 eV. The mean ε has no plasmon up to 24 eV.", "The mean ε₂ of the transitions between bands is already over 1 at 0.3 eV, the lowest energy that is looked at, so no onset is given.", "At 633 nm, by axis, ε is −6.1 + 25i along b, −5.7 + 31i at 23° from a and 1.4 + 28i at 43° from c. Depending on the polarisation, the reflectance runs from 59 to 63%, a contrast of 5 points by the unrounded values.", "The absorption of a small sphere of it in water has no strong, clear peak between 0.5 and 5 eV, but rises to 57 μm² per μm³ by 5 eV. The sphere's plasmon needs ε₁ near −3.5 and a small ε₂.", "From 1.83 eV to 2.43 eV, ε₁ is negative for one polarisation and positive for another, and that is the widest of several such stretches. But to count as hyperbolic it has to be larger in size than ε₂ in both, and no such range is 0.05 eV wide. Within that stretch it comes nearest at 2.28 eV, where ε is −3.0 + 27i at 26° from c and 2.5 + 23i along b."]}, "run_times": {"this_property": ["r²SCAN single point with independent-particle optics (6 atoms, 9×9×9 k-mesh, 111 bands, k·p interpolation between the k-points): 2.5 min on 4 vCPUs (AMD EPYC)."]}}